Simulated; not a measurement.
{"formula": "Fe2Sb3Se", "space_group": "Pm", "property": "Mössbauer parameters", "of": {"nucleus": "121Sb"}, "method": {"name": "r²SCAN", "program": "dft", "known_error": "In our tests its isomer shifts missed 16 measured ones by 0.5 mm/s on average, and its quadrupole couplings missed 83 measured ones of various elements, three of them Sb's, by 10% in the median."}, "notes": ["The parameters are for atoms at rest. Velocities are for the γ ray of 37.13 keV. The coupling is eQVzz, for the ground level's tabulated quadrupole moment Q of −543 mb (Stone, IAEA, INDC(NDS)-0833, 2021). A site's number counts its element's sites in the structure's order.", "The hyperfine field rests on the calculated magnetic order, leaves out its orbital and dipolar parts, and isn't given as a value. At Sb in Pd₂MnSb it was 15% too large (Phys. Rev. C 13, OSTI 7362589).", "The isomer shift is against InSb, from the density at the nucleus by a straight line that is fitted to the measured shifts of 16 sites. In our tests that line put InSb itself at +0.47 mm/s, and not at zero. How well it ranks similar crystals hasn't been tested.", "Spin–orbit coupling is left out, which can move the gradients at and beside Sb. In our tests it moved some heavy elements' by next to nothing, and Bi's in Bi₂Se₃ by over half.", "The gradients are those of the magnetic state, whose order, uneven filling of the orbitals or slight distortion can give a site a gradient or an asymmetry that the structure's symmetry forbids.", "The remaining notes are on the crystal's structure and ground state.", "r²SCAN can give a metal moments that are too large, or that the real one lacks, and can choose the wrong order.", "r²SCAN puts the magnetic metals Cr, Fe and Co too low in energy beside many of their compounds, so this crystal's energy above the hull may be too high."], "structure": {"cell": {"a": 5.452, "b": 3.463, "c": 6.394, "beta": 91.58}, "sites": [["Fe", "1a", 0, 0, 0], ["Fe", "1b", 0.4731, 0.5, 0.4808], ["Sb", "1a", 0.1792, 0, 0.6372], ["Sb", "1a", 0.7827, 0, 0.3457], ["Sb", "1b", 0.6853, 0.5, 0.8505], ["Se", "1b", 0.286, 0.5, 0.1298]], "relaxed_in": "r²SCAN", "starting_structure": "a calculated one from the Open Quantum Materials Database"}, "values": {"sites": {"Sb1": {"isomer_shift_mm_per_s": -0.27, "quadrupole_coupling_mm_per_s": 9.06, "Vzz_1e21_V_per_m2": -20.7, "asymmetry": 0.08, "Vzz_axis": "towards a neighbouring Fe", "contact_hyperfine_field_T": null}, "Sb2": {"isomer_shift_mm_per_s": -0.39, "quadrupole_coupling_mm_per_s": 9.31, "Vzz_1e21_V_per_m2": -21.2, "asymmetry": 0.11, "Vzz_axis": "at 16° to its shortest bond (to Fe)", "contact_hyperfine_field_T": null}, "Sb3": {"isomer_shift_mm_per_s": -1.06, "quadrupole_coupling_mm_per_s": -12.94, "Vzz_1e21_V_per_m2": 29.5, "asymmetry": 0.79, "Vzz_axis": "towards a neighbouring Se", "contact_hyperfine_field_T": null}}, "mean_isomer_shift_mm_per_s": -0.57}, "ground_state": {"method": "r²SCAN", "program": "dft", "energy_above_hull_meV_per_atom": 121, "magnetic_order": "ferrimagnetic"}, "notes_on_the_results": {"notes": ["At Sb1 the calculation gives a contact hyperfine field of size 9.9 T.", "At Sb2 the calculation gives a contact hyperfine field of size 1.9 T.", "At Sb3 the calculation gives a contact hyperfine field of size 6.1 T.", "By Löwdin's projections, Sb1's valence shell holds 1.70 s and 3.42 p electrons, of which the p orbital along the axis of Vzz holds 1.27 electrons, and the two across it 1.08 each on average; Sb2's valence shell holds 1.71 s and 3.40 p electrons, of which the p orbital along the axis of Vzz holds 1.27 electrons, and the two across it 1.06 each on average; Sb3's valence shell holds 1.75 s and 3.25 p electrons, of which the p orbital along the axis of Vzz holds 0.91 electrons, and the two across it 1.17 each on average. These counts move charge from anions to cations, so they compare only between sites with like neighbours, and to about 0.03 electron. In our tests such counts followed large changes of a gradient, but not always those of about 10%. In a few test crystals an s electron was worth about −19 mm/s of shift, and a p electron +1."]}, "run_times": {"this_property": ["r²SCAN single point with electric field gradients, 2 runs (6 atoms, spin-polarised): 2.6 min (1,512 k-points) and 5.6 min (3,366 k-points) on 16 vCPUs (AMD EPYC).", "r²SCAN single point (6 atoms, 720 k-points, spin-polarised): 88 s on 16 vCPUs (AMD EPYC).", "Together these used 2.6 vCPU-hours."]}}